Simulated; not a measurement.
{"formula": "K2MnP2S6", "space_group": "P2_1/c", "property": "phonon spectrum", "method": {"name": "harmonic phonons by finite displacements in r²SCAN+rVV10", "program": "The DFT code for the forces and phonopy 4.13 for the interpolation, with our own scripts for the force constants and sums", "known_error": "In our tests of r²SCAN on magnetic insulators, mostly with a U, the highest optical frequency at Γ, without any longitudinal shift, was typically 1% from the measured one and at worst 35% (17 crystals), and the entropy, which lacks the spins' part, up to 22% too low (4)."}, "notes": ["The force constants are from frozen waves at 8 distinct wavevectors, on a superlattice that is at least 12 Å across.", "The LO–TO splitting is from Born charges and ε∞ found by perturbation theory with PBEsol+U, on the crystal as relaxed in PBEsol+U, with a U of 3.9 eV on Mn, so the longitudinal modes and the highest frequency are less sure than the rest.", "The optical frequencies at Γ are without the shift of the longitudinal modes.", "The sums over the modes are given whether or not the crystal survives to each temperature, and leave out anharmonicity, thermal expansion and the spins' part.", "An instability between the calculated wavevectors could be missed, as could a weak one to a uniform strain.", "The Debye temperature is that of a Debye spectrum with the same mean frequency, and can lie far from the usual one, which rests on the sound waves.", "Wavevectors q are in the reciprocal axes of the conventional cell.", "The remaining notes are on the crystal's structure and ground state.", "Without a U, the gap in r²SCAN+rVV10 of a compound with moments on an open d shell can be several times too narrow.", "r²SCAN+rVV10 can choose the wrong magnetic order, or give one to a crystal that really has none."], "caution": "Some of these results are doubtful; see the notes after them.", "structure": {"cell": {"a": 6.158, "b": 12.076, "c": 8.488, "beta": 122.85}, "sites": [["K", "4e", 0.309, 0.1869, 0.5302], ["Mn", "2a", 0, 0, 0], ["P", "4e", 0.3476, 0.5364, 0.3634], ["S", "4e", 0.0645, 0.0791, 0.7427], ["S", "4e", 0.2145, 0.6701, 0.4305], ["S", "4e", 0.459, 0.0656, 0.263]], "relaxed_in": "r²SCAN+rVV10", "starting_structure": "a calculated one from the Materials Project"}, "values": {"has_imaginary_modes": null, "highest_frequency_cm-1": 637, "optical_frequencies_at_gamma_cm-1": [31, 36, 37, 43, 58, 64, 66, 66, 70, 82, 87, 90, 95, 99, 101, 103, 105, 110, 112, 113, 117, 120, 122, 130, 132, 133, 134, 149, 155, 182, 184, 185, 185, 188, 188, 194, 196, 219, 224, 231, 232, 246, 252, 265, 268, 279, 282, 289, 292, 384, 385, 449, 450, 555, 556, 570, 579, 588, 589, 594, 596, 607, 608], "highest_longitudinal_frequency_at_gamma_cm-1": 636, "frequencies_at_zone_boundary_cm-1": {"q = (1/2, 0, 0)": [10, 36, 51, 53, 55, 58, 61, 67, 73, 74, 78, 80, 84, 88, 88, 90, 91, 100, 106, 107, 110, 118, 118, 120, 122, 126, 134, 141, 149, 152, 157, 160, 170, 171, 183, 184, 185, 189, 203, 205, 214, 217, 236, 236, 249, 252, 265, 267, 272, 277, 280, 284, 383, 384, 443, 450, 555, 555, 580, 586, 591, 593, 605, 616, 621, 623], "q = (0, 0, 1/2)": [20, 20, 46, 46, 48, 48, 52, 52, 63, 63, 74, 74, 87, 87, 92, 92, 100, 100, 103, 103, 107, 107, 121, 121, 124, 124, 129, 129, 139, 139, 150, 150, 181, 181, 184, 184, 188, 188, 193, 193, 222, 222, 231, 231, 250, 250, 268, 268, 285, 285, 290, 290, 384, 384, 454, 454, 556, 556, 572, 572, 591, 591, 598, 598, 604, 604], "q = (1/2, 1/2, 0)": [24, 24, 48, 48, 60, 60, 65, 65, 74, 74, 76, 76, 87, 87, 89, 89, 98, 98, 107, 107, 109, 109, 122, 122, 124, 124, 139, 139, 152, 152, 157, 157, 171, 171, 184, 184, 187, 187, 204, 204, 216, 216, 236, 236, 250, 250, 266, 266, 275, 275, 282, 282, 383, 383, 446, 446, 555, 555, 586, 586, 588, 588, 610, 610, 623, 623], "q = (0, 1/2, 0)": [24, 24, 28, 28, 33, 33, 52, 52, 64, 64, 67, 67, 86, 86, 91, 91, 102, 102, 104, 104, 112, 112, 119, 119, 122, 122, 132, 132, 134, 134, 154, 154, 184, 184, 185, 185, 188, 188, 195, 195, 222, 222, 231, 231, 249, 249, 267, 267, 280, 280, 290, 290, 384, 384, 450, 450, 556, 556, 574, 574, 591, 591, 602, 602, 608, 608], "q = (0, 1/2, 1/2)": [28, 28, 30, 30, 43, 43, 65, 65, 66, 66, 70, 70, 88, 88, 91, 91, 99, 99, 101, 101, 114, 114, 117, 117, 121, 121, 130, 130, 140, 140, 150, 150, 181, 181, 184, 184, 188, 188, 193, 193, 222, 222, 231, 231, 250, 250, 268, 268, 285, 285, 289, 289, 384, 384, 454, 454, 556, 556, 572, 572, 593, 593, 596, 596, 604, 604], "q = (1/2, 0, 1/2)": [38, 38, 44, 44, 56, 56, 64, 64, 70, 70, 76, 76, 80, 80, 89, 89, 96, 96, 106, 106, 112, 112, 116, 116, 123, 123, 140, 140, 150, 150, 154, 154, 174, 174, 186, 186, 189, 189, 204, 204, 216, 216, 240, 240, 250, 250, 266, 266, 274, 274, 281, 281, 383, 383, 445, 445, 555, 555, 583, 583, 593, 593, 600, 600, 635, 635], "q = (1/2, 1/2, 1/2)": [39, 39, 48, 48, 51, 51, 67, 67, 71, 71, 74, 74, 80, 80, 90, 90, 95, 95, 105, 105, 110, 110, 118, 118, 125, 125, 140, 140, 150, 150, 154, 154, 173, 173, 187, 187, 189, 189, 204, 204, 216, 216, 240, 240, 250, 250, 266, 266, 273, 273, 281, 281, 383, 383, 445, 445, 555, 555, 588, 588, 588, 588, 601, 601, 634, 634]}, "dispersion_cm-1": {"(ζ, 0, 0)": {"ζ = 0": [0, 0, 0, 31, 36, 37, 43, 58, 66, 66, 67, 75, 82, 87, 91, 95, 99, 101, 104, 105, 110, 112, 113, 117, 120, 122, 130, 133, 134, 134, 151, 155, 182, 184, 185, 185, 188, 192, 194, 213, 219, 224, 231, 232, 246, 252, 268, 268, 279, 289, 291, 292, 384, 385, 450, 453, 555, 556, 570, 579, 588, 589, 594, 600, 608, 626], "ζ = 1/4*": [17, 34, 37, 44, 52, 52, 58, 68, 72, 74, 76, 78, 86, 87, 88, 92, 93, 96, 96, 104, 105, 112, 116, 117, 123, 125, 127, 131, 144, 146, 146, 155, 178, 180, 182, 188, 195, 198, 198, 200, 218, 219, 233, 234, 250, 251, 267, 268, 276, 284, 286, 287, 384, 384, 446, 451, 555, 556, 577, 578, 591, 595, 599, 603, 617, 625], "ζ = 1/2": [10, 36, 51, 53, 55, 58, 61, 67, 73, 74, 78, 80, 84, 88, 88, 90, 91, 100, 106, 107, 110, 118, 118, 120, 122, 126, 134, 141, 149, 152, 157, 160, 170, 171, 183, 184, 185, 189, 203, 205, 214, 217, 236, 236, 249, 252, 265, 267, 272, 277, 280, 284, 383, 384, 443, 450, 555, 555, 580, 586, 591, 593, 605, 616, 621, 623]}, "(0, ζ, 0)": {"ζ = 0": [0, 0, 0, 31, 36, 37, 44, 58, 64, 66, 68, 70, 82, 87, 90, 99, 101, 103, 103, 105, 110, 112, 117, 120, 122, 127, 131, 133, 133, 134, 149, 158, 182, 184, 185, 185, 188, 188, 194, 196, 221, 224, 231, 232, 246, 252, 265, 268, 279, 282, 289, 292, 384, 385, 449, 451, 555, 556, 570, 579, 589, 594, 596, 603, 607, 609], "ζ = 1/4*": [13, 15, 24, 32, 33, 37, 40, 60, 62, 66, 68, 69, 84, 87, 88, 96, 100, 103, 103, 107, 110, 114, 115, 121, 121, 125, 133, 133, 133, 135, 151, 157, 183, 184, 185, 185, 188, 188, 195, 196, 222, 223, 231, 232, 247, 251, 265, 268, 280, 281, 290, 291, 384, 385, 449, 451, 555, 556, 571, 577, 590, 592, 599, 603, 607, 608], "ζ = 1/2": [24, 24, 28, 28, 33, 33, 52, 52, 64, 64, 67, 67, 86, 86, 91, 91, 102, 102, 104, 104, 112, 112, 119, 119, 122, 122, 132, 132, 134, 134, 154, 154, 184, 184, 185, 185, 188, 188, 195, 195, 222, 222, 231, 231, 249, 249, 267, 267, 280, 280, 290, 290, 384, 384, 450, 450, 556, 556, 574, 574, 591, 591, 602, 602, 608, 608]}, "(0, 0, ζ)": {"ζ = 0": [0, 0, 0, 31, 36, 37, 43, 58, 66, 66, 68, 76, 82, 87, 95, 95, 99, 101, 105, 106, 110, 113, 113, 120, 122, 127, 130, 132, 133, 134, 149, 155, 182, 184, 185, 185, 188, 190, 194, 196, 219, 224, 231, 232, 246, 252, 265, 268, 279, 288, 289, 292, 384, 385, 450, 456, 555, 556, 570, 579, 588, 589, 594, 599, 608, 608], "ζ = 1/4*": [16, 24, 32, 34, 36, 45, 50, 57, 63, 63, 71, 75, 86, 87, 91, 94, 100, 102, 102, 106, 107, 109, 115, 122, 124, 125, 129, 130, 135, 139, 149, 154, 181, 182, 184, 184, 188, 189, 194, 195, 220, 224, 231, 231, 247, 251, 266, 269, 282, 287, 289, 291, 384, 385, 451, 456, 556, 556, 570, 575, 590, 592, 593, 601, 605, 607], "ζ = 1/2": [20, 20, 46, 46, 48, 48, 52, 52, 63, 63, 74, 74, 87, 87, 92, 92, 100, 100, 103, 103, 107, 107, 121, 121, 124, 124, 129, 129, 139, 139, 150, 150, 181, 181, 184, 184, 188, 188, 193, 193, 222, 222, 231, 231, 250, 250, 268, 268, 285, 285, 290, 290, 384, 384, 454, 454, 556, 556, 572, 572, 591, 591, 598, 598, 604, 604]}}, "density_of_states": {"bin_width_cm-1": 40, "percent_of_modes": [4, 13, 18, 12, 11, 7, 8, 4, 0, 3, 0, 3, 0, 3, 8, 5]}, "mean_frequency_cm-1": 229, "mean_frequency_by_element_cm-1": {"K": 91, "Mn": 130, "P": 416, "S": 228}, "debye_temperature_of_the_mean_frequency_K": 439, "widest_gap_cm-1": 98, "branch_groups": [{"branches": 32, "range_cm-1": [0, 160], "kinetic_energy_percent": {"S": 44, "K": 37, "Mn": 13}}, {"branches": 12, "range_cm-1": [170, 240], "kinetic_energy_percent": {"S": 76, "Mn": 14}}, {"branches": 2, "range_cm-1": [246, 252], "kinetic_energy_percent": {"S": 78, "P": 21}}, {"branches": 6, "range_cm-1": [265, 292], "kinetic_energy_percent": {"S": 75, "P": 23}}, {"branches": 2, "range_cm-1": [382, 385], "kinetic_energy_percent": {"S": 76, "P": 23}}, {"branches": 2, "range_cm-1": [443, 457], "kinetic_energy_percent": {"S": 79, "P": 20}}, {"branches": 2, "range_cm-1": [555, 557], "kinetic_energy_percent": {"P": 74, "S": 26}}, {"branches": 8, "range_cm-1": [570, 637], "kinetic_energy_percent": {"P": 62, "S": 37}}], "zero_point_energy_meV_per_atom": 42.5, "vibrational_free_energy_meV_per_atom": {"50 K": 42, "100 K": 37, "200 K": 18, "298 K": -11, "600 K": -139, "1000 K": -367}, "vibrational_entropy_J_per_K_mol_atoms": {"50 K": 4.8, "100 K": 12.2, "200 K": 23.8, "298 K": 32.1, "600 K": 48.2, "1000 K": 60.7}, "isochoric_heat_capacity_J_per_K_mol_atoms": {"50 K": 7.6, "100 K": 13.8, "200 K": 19.4, "298 K": 21.8, "600 K": 24.0, "1000 K": 24.6}, "isochoric_specific_heat_at_298_K_J_per_g_K": 0.618, "mean_on_site_force_constant_N_per_m": {"K": 22, "Mn": 69, "P": 392, "S": 144}, "rms_displacement_along_one_axis_at_298_K_Å": null, "rms_displacement_along_one_axis_at_0_K_Å": null, "rms_displacement_by_axis_at_298_K_Å": null}, "ground_state": {"method": "r²SCAN+rVV10", "program": "dft", "energy_above_hull_meV_per_atom": 0, "magnetic_order": "antiferromagnetic"}, "notes_on_the_results": {"notes": ["No mode is imaginary at the wavevectors that were calculated. Between them the interpolation dips to 5i cm⁻¹ in a few modes, which is probably its own error. Calculated directly at q = (1/4, 0, 1/4), where it gave 5i, the lowest mode is 10 cm⁻¹.", "The mode of 10 cm⁻¹ at q = (1/2, 0, 0) is within the calculation's noise of zero, and so might be imaginary.", "The zone's boundary is listed only where a wave doubles the cell. The softest mode there has 62% of its kinetic energy on S and 33% on K.", "The displacements are unsettled and may be far off, and the sums at 50 to 200 K are less sure than the rest, since they rest on the longest waves, which the interpolation makes too soft.", "The forces are those of its calculated antiferromagnetic order at 0 K.", "The dispersion's lines are in the reciprocal axes of the conventional cell, and run from Γ up to the wave that doubles the primitive cell. A point with * is interpolated, which is least sure for the lowest branches, and can make a real mode imaginary. At ζ = 0 the longitudinal modes have their shift for that direction. Here the interpolation may well make the lowest modes too soft."]}, "run_times": {"this_property": ["r²SCAN+rVV10 single point, 177 runs (spin-polarised): from 33 s (44 atoms, 36 k-points) to 4.3 min (176 atoms, 9 k-points) on 16 vCPUs, summing to 4.3 h.", "PBEsol+U single point, 2 runs (44 atoms, spin-polarised): 11 s (12 k-points) and 21 s (45 k-points) on 16 vCPUs (AMD EPYC).", "PBEsol+U relaxation (44 atoms, 12 k-points, spin-polarised, 9 steps): 33 s on 16 vCPUs (AMD EPYC).", "PBEsol+U single point with band energies, 2 runs (44 atoms, 45 k-points, spin-polarised): 54 s (bands at 31 k-points) and 67 s (bands at 40 k-points) on 16 vCPUs (AMD EPYC).", "PBEsol+U DFPT permittivity and Born charges with their ground state (44 atoms, 20 k-points, further k-points of its own for the field's response, spin-polarised): 4.2 min on 16 vCPUs (AMD EPYC).", "phonopy, phonon spectrum and thermal properties from given force constants (22 atoms): 11 s on 4 vCPUs (Intel Xeon).", "phonopy, phonon density of states from given force constants (22 atoms): 2 s on 4 vCPUs (Intel Xeon).", "phonopy, phonon dispersion from given force constants (22 atoms): 2 s on 4 vCPUs (Intel Xeon).", "Together these used 70 vCPU-hours."]}}